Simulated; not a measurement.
{"formula": "NaV2O4", "space_group": "Pmmn", "property": "band gap and magnetic moments under pressure", "method": {"name": "r²SCAN+U (U = 1 eV on V), from cells of slightly less and more volume with the shape and atoms relaxed, at 0 K", "program": "dft", "known_error": "In our tests of r²SCAN on nine mostly stiff crystals without moments, the gap's dE/d ln V was on average 1.0 eV from the measured one and its dE/dP 7 meV per GPa, though a soft crystal's error per GPa can be many times that, and those tests say nothing of a magnet's slopes."}, "notes": ["The remaining notes are on the crystal's structure and ground state.", "A real form can lie above another if it is made at high pressure or temperature. DFT can also misrank two forms, as r²SCAN puts rutile above anatase, and hcp Co above bcc.", "In our tests on oxides, the gap in r²SCAN with a U missed measured ones by 0.5 eV on average, and was about as often too wide as too narrow.", "r²SCAN+U can choose the wrong magnetic order, or give one to a crystal that really has none."], "caution": "The crystal's structure or ground state is in some doubt; see the notes after the results.", "values": {"gap_slope_with_pressure_meV_per_GPa": -17.1, "gap_slope_with_log_volume_eV": 1.29, "least_direct_gap_slope_with_log_volume_eV": 1.29, "log_moment_slope_with_log_volume": 0.09, "hydrostatic_bulk_modulus_GPa": 75.2}, "structure": {"origin_choice": 2, "cell": {"a": 5.981, "b": 11.267, "c": 4.948}, "sites": [["Na", "2a", 0.25, 0.25, 0.1561], ["Na", "2b", 0.25, 0.75, 0.4704], ["V", "4c", 0, 0, 0], ["V", "4e", 0.25, 0.01, 0.5168], ["O", "4e", 0.25, 0.0977, 0.8257], ["O", "4e", 0.25, 0.5824, 0.1808], ["O", "8g", 0.0058, 0.5929, 0.6631]], "relaxed_in": "r²SCAN+U (U = 1 eV on V)", "starting_structure": "a calculated one from the Materials Project"}, "ground_state": {"method": "r²SCAN+U", "program": "dft", "energy_above_hull_meV_per_atom": 35, "band_gap_eV": 0.33, "magnetic_order": "ferromagnetic", "kind_of_order_is_decided_in_this_method": false}, "notes_on_the_results": {"notes": ["With 1% less and more volume (steps of 0.01 in ln V), and the shape and atoms relaxed, in the same magnetic order, the pressure changes by +0.77 and −0.73 GPa, which is a bulk modulus of 75.2 GPa. Each 1% of volume changes a by 0.20%, b by 0.63% and c by 0.16%.", "The r²SCAN+U gap changes by −13 meV when squeezed and by +13 meV when stretched, so dE/d ln V is 1.29 eV and dE/dP is −17.1 meV per GPa.", "The gap stays direct, so the least direct gap has nearly the same slope.", "The integral of the spin density's size, which is 0.46 μB per atom, changes by −0.09% when squeezed and by +0.09% when stretched, so d ln m/d ln V is 0.09. The net moment doesn't change.", "The remaining notes are on the crystal's structure and ground state.", "Another structure of this formula, one from the Materials Project in space group Pnma, lies 35 meV per atom below the crystal.", "The magnetic order is undecided, since the lowest states are too close to rank with confidence.", "The gap depends on the order: in r²SCAN+U and on the same k-points, another state, with opposed spins and no net moment, has a gap that is 0.08 eV wider."]}, "run_times": {"this_property": ["r²SCAN+U relaxation in a fixed cell, 6 runs (28 atoms, 120 k-points, spin-polarised): from 23 s (1 step) to 87 s (6 steps) on 16 vCPUs (AMD EPYC), summing to 5.6 min.", "r²SCAN+U single point with band energies, 3 runs (28 atoms, 120 k-points, bands at 39 k-points, spin-polarised): 28 to 32 s each on 16 vCPUs (AMD EPYC), summing to 89 s.", "Together these used 1.9 vCPU-hours."]}}